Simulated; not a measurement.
{"formula": "Cs2CuPuI6", "space_group": "C2/m", "property": "magnetic ground state among collinear orders", "method": {"name": "r²SCAN+rVV10", "program": "dft", "known_error": "On compounds of Ce, Yb and the actinides in our tests, it told rightly whether a magnet has a net moment or is an antiferromagnet in 29 of 41, and gave moments to 30 of 43 that have no magnetic order."}, "notes": ["The moments are spins alone, and a site's is that within a sphere whose radius is about 0.4 of its atom's shortest bond.", "The values with spin–orbit coupling rest on a further run, with no atom moved and the spins started along c. All the others leave it out. A small change in an actinide's spin doesn't show that the coupling matters little.", "r²SCAN binds monovalent Cu in halides too weakly against divalent Cu and the metal, by 0.3 to 0.5 eV for each Cu atom in our tests against measurement. So it makes the real CuCl, CuBr and CuI unstable, and halides with less Cu too stable.", "A partly filled 5f shell has several states in r²SCAN, and a calculation can end in one that is up to 0.1 eV per atom above the lowest, with another gap and another ranking of the magnetic orders. An order of the 5f electrons can distort a crystal far more here than it really does: in our tests it strained a cubic one by 3.5%.", "The moments on plutonium are the spins alone, without the orbital moment, which opposes the spin and is usually as large or larger. The real moments on plutonium, and their order, may be quite different, or they may vanish. With five 5f electrons plutonium's real moment is about 1 μB at most, and with six it is zero, so a larger spin here doesn't mean a larger real moment.", "r²SCAN puts the filled 5f levels of plutonium too high and the empty ones too low, so the real gap may be much wider than r²SCAN's, as it was by 1.5 to 2 eV in our tests of three dioxides.", "With spin–orbit coupling a gap in r²SCAN+rVV10 is usually too narrow, so it needn't be nearer the real one than the gap without."], "caution": "Some of these results are doubtful; see the notes after them.", "structure": {"cell": {"a": 13.94, "b": 8.462, "c": 7.134, "beta": 92.78}, "sites": [["Cs", "4i", 0.3522, 0, 0.2329], ["Cu", "2a", 0, 0, 0], ["Pu", "2c", 0, 0, 0.5], ["I", "4i", 0.1533, 0, 0.8266], ["I", "8j", 0.1045, 0.2592, 0.2877]], "relaxed_in": "r²SCAN+rVV10", "starting_structure": "a calculated one from the Alexandria database"}, "values": {"magnetic_order": "antiferromagnetic", "kind_of_order_is_decided_in_this_method": false, "net_moment_μB_per_formula_unit": 0.0, "site_moments_μB": {"Pu": [4.92, -4.92]}, "with_spin_orbit": {"sizes_of_spin_moments_μB": {"Pu": 4.75}}, "without_it_on_the_same_k_points": {"sizes_of_spin_moments_μB": {"Pu": 4.92}}, "list_of_orders": [{"order": "spins opposed in all of the Pu–Pu pairs at 7.13 Å and all at 8.15 Å", "energy_meV_per_magnetic_atom": -1.7}, {"order": "the ground state's order (spins opposed in none of the Pu–Pu pairs at 7.13 Å and all at 8.15 Å)", "energy_meV_per_magnetic_atom": -1.1}, {"order": "spins opposed in none of the Pu–Pu pairs at 7.13 Å and half at 8.15 Å", "energy_meV_per_magnetic_atom": -1.1}, {"order": "spins opposed in all of the Pu–Pu pairs at 7.13 Å and none at 8.15 Å", "energy_meV_per_magnetic_atom": -1.0}, {"order": "parallel spins", "energy_meV_per_magnetic_atom": 0}]}, "ground_state": {"method": "r²SCAN+rVV10", "program": "dft", "energy_above_hull_meV_per_atom": 29}, "notes_on_the_results": {"notes": ["By their coarse meshes of k-points, the list's energies can be several meV off.", "The crystal's relaxation began in space group P-3m1 with 10 atoms in the primitive cell, and didn't keep that symmetry.", "The magnetic order is undecided, since the lowest states are too close to rank with confidence. One of them has a net moment of 5.0 μB per formula unit, and the values are for another. Spins are parallel out to 7.13 Å, and opposed in all of the Pu–Pu pairs at 8.15 Å and in none at 8.46 Å. The spins form alternating (100) layers, 7.0 Å apart. With its spins parallel, the net moment is 5.00 μB per formula unit, which counts the spin outside the spheres too. The spins lie 7.1 Å or more apart and hardly couple, so they would be paramagnetic at all but the lowest temperatures.", "This is the lowest state found from 13 collinear starts. The list's distances and energies, per Pu, are from rougher runs with fewer k-points, on one structure close to the final one. With the two compared states relaxed and with the full k-points, this state lies 0.7 meV per Pu below parallel spins. The order that is lowest in the list ends 0.5 meV per Pu above this one. The gap depends on the order: in r²SCAN+rVV10 and on the same k-points, another state, with a net moment of 5.0 μB per formula unit, has a gap that is 0.05 eV narrower. In the rougher runs, an opposed order at −1.7 meV per Pu has a gap in r²SCAN+rVV10 that is 0.12 eV wider than parallel spins'. With the full k-points, and relaxed, the order that promised the most (at −1.7 in the rougher runs) lies 0.5 meV per Pu above this state.", "The states in the list of orders may have different fillings of the f orbitals, and much of their differences in energy may not be a coupling of the spins.", "Parallel spins gain 64 meV per Pu by a distortion that changes the crystal's symmetry, to which an opposed order led, and the comparison allows for that. Much of that gain may come from another filling of the f orbitals, and not from the atoms' moves.", "The ground state's band edges weren't searched for again with spin–orbit coupling, so its gap with that may be too wide."]}}